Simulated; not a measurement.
{"formula": "LaWN3", "space_group": "R3c", "property": "phonon spectrum", "method": {"name": "harmonic phonons by finite displacements in r²SCAN", "program": "The DFT code for the forces and phonopy 4.13 for the interpolation, with our own scripts for the force constants and sums", "known_error": "In our tests of r²SCAN on insulators without moments, the highest optical frequency at Γ, without any longitudinal shift, was typically 1.3% from the measured one (91 crystals) and the entropy at 298 K 1.2% (62), with nine in ten within about 6 and 4%, but one soft polar mode was 30% too low."}, "notes": ["The force constants are from frozen waves at 4 distinct wavevectors, on a superlattice that is at least 11 Å across.", "The LO–TO splitting is from Born charges and ε∞ found by perturbation theory with r²SCAN.", "The sums over the modes are given whether or not the crystal survives to each temperature, and leave out anharmonicity and thermal expansion.", "An instability between the calculated wavevectors could be missed, as could a weak one to a uniform strain.", "The Debye temperature is that of a Debye spectrum with the same mean frequency, and can lie far from the usual one, which rests on the sound waves.", "Wavevectors q are in the reciprocal axes of the conventional cell.", "The values leave out spin–orbit coupling.", "The remaining notes are on the crystal's structure and ground state.", "The gap in r²SCAN is typically 20 to 30% too narrow, by our tests."], "caution": "Some of these results are doubtful; see the notes after them.", "values": {"has_imaginary_modes": false, "highest_frequency_cm-1": 983, "optical_frequencies_at_gamma_cm-1": [87, 87, 130, 131, 131, 133, 140, 140, 189, 189, 235, 239, 257, 257, 333, 336, 349, 349, 495, 495, 499, 652, 652, 716, 716, 753, 983], "frequencies_at_zone_boundary_cm-1": {"q = (1/2, 0, 1/2)": [75, 75, 90, 90, 101, 101, 146, 146, 157, 157, 183, 183, 246, 246, 296, 296, 313, 313, 418, 418, 448, 448, 510, 510, 688, 688, 735, 735, 914, 914], "q = (0, 1/2, 1)": [76, 86, 87, 98, 103, 117, 124, 127, 143, 174, 182, 206, 210, 291, 343, 352, 369, 372, 378, 398, 415, 421, 503, 535, 630, 648, 694, 740, 901, 946], "q = (0, 0, 3/2)": [81, 81, 81, 81, 114, 114, 153, 153, 153, 153, 188, 188, 244, 244, 244, 244, 301, 301, 445, 445, 445, 445, 510, 510, 689, 689, 689, 689, 917, 917]}, "dispersion_cm-1": {"(ζ, 0, 0)": {"ζ = 0": [0, 0, 0, 87, 96, 130, 131, 131, 133, 140, 149, 189, 189, 235, 239, 257, 333, 336, 344, 349, 485, 495, 499, 500, 652, 710, 716, 753, 821, 983], "ζ = 3/4*": [41, 83, 87, 112, 117, 119, 135, 141, 161, 162, 178, 187, 235, 250, 277, 286, 339, 346, 381, 392, 451, 465, 510, 517, 672, 685, 692, 722, 890, 942], "ζ = 3/2": [76, 86, 87, 98, 103, 117, 124, 127, 143, 174, 182, 206, 210, 291, 343, 352, 369, 372, 378, 398, 415, 421, 503, 535, 630, 648, 694, 740, 901, 946]}, "(ζ, ζ, 0)": {"ζ = 0": [0, 0, 0, 87, 96, 130, 131, 131, 133, 140, 149, 189, 189, 235, 239, 257, 333, 336, 344, 349, 485, 495, 499, 500, 652, 710, 716, 753, 821, 983], "ζ = 1/3*": [80, 82, 91, 95, 100, 104, 131, 138, 172, 176, 183, 188, 249, 273, 315, 330, 354, 358, 394, 403, 406, 444, 514, 517, 649, 677, 710, 739, 918, 924], "ζ = 1/2": [76, 86, 87, 98, 103, 117, 124, 127, 143, 174, 182, 206, 210, 291, 343, 352, 369, 372, 378, 398, 415, 421, 503, 535, 630, 648, 694, 740, 901, 946]}, "(0, 0, ζ)": {"ζ = 0": [0, 0, 0, 87, 87, 130, 131, 131, 140, 140, 149, 189, 189, 235, 239, 257, 257, 333, 349, 349, 492, 495, 495, 499, 652, 652, 716, 716, 825, 983], "ζ = 3/4*": [34, 34, 104, 111, 111, 120, 140, 140, 140, 151, 151, 197, 197, 224, 262, 262, 262, 326, 383, 383, 484, 484, 500, 506, 664, 664, 709, 709, 854, 966], "ζ = 3/2": [81, 81, 81, 81, 114, 114, 153, 153, 153, 153, 188, 188, 244, 244, 244, 244, 301, 301, 445, 445, 445, 445, 510, 510, 689, 689, 689, 689, 917, 917]}}, "density_of_states": {"bin_width_cm-1": 50, "percent_of_modes": [1, 11, 16, 12, 4, 6, 8, 6, 6, 4, 6, 0, 1, 6, 6, 0, 0, 2, 4, 1]}, "mean_frequency_cm-1": 353, "mean_frequency_by_element_cm-1": {"La": 120, "W": 178, "N": 489}, "debye_temperature_of_the_mean_frequency_K": 677, "widest_gap_cm-1": 95, "branch_groups": [{"branches": 24, "range_cm-1": [0, 535], "kinetic_energy_percent": {"N": 51, "La": 25, "W": 24}}, {"branches": 4, "range_cm-1": [630, 753], "kinetic_energy_percent": {"N": 97}}, {"branches": 2, "range_cm-1": [821, 983], "kinetic_energy_percent": {"N": 98}}], "zero_point_energy_meV_per_atom": 65.7, "vibrational_free_energy_meV_per_atom": {"50 K": 65, "100 K": 63, "200 K": 52, "298 K": 33, "600 K": -62, "1000 K": -242}, "vibrational_entropy_J_per_K_mol_atoms": {"50 K": 1.9, "100 K": 6.5, "200 K": 15.1, "298 K": 22.1, "600 K": 37.0, "1000 K": 49.1}, "isochoric_heat_capacity_J_per_K_mol_atoms": {"50 K": 4.1, "100 K": 9.3, "200 K": 15.7, "298 K": 19.1, "600 K": 23.0, "1000 K": 24.2}, "isochoric_specific_heat_at_298_K_J_per_g_K": 0.262, "mean_on_site_force_constant_N_per_m": {"La": 142, "W": 501, "N": 239}, "rms_displacement_along_one_axis_at_298_K_Å": null, "rms_displacement_along_one_axis_at_0_K_Å": null, "rms_displacement_by_axis_at_298_K_Å": null}, "structure": {"cell": {"a": 5.681, "c": 13.925}, "sites": [["La", "6a", 0, 0, 0], ["W", "6a", 0, 0, 0.2479], ["N", "18b", 0.0006, 0.4511, 0.0186]], "relaxed_in": "r²SCAN", "starting_structure": "a calculated one from the Materials Project"}, "ground_state": {"method": "r²SCAN", "program": "dft", "energy_above_hull_meV_per_atom": 0, "magnetic_order": "none"}, "notes_on_the_results": {"notes": ["No mode is imaginary at the wavevectors that were calculated. Between them the interpolation dips to 18i cm⁻¹ in a few modes, which is probably its own error. Calculated directly at q = (1/8, 0, 1/2), where it gave 18i, the lowest mode is 26 cm⁻¹.", "The optical frequencies at Γ are without the shift of the longitudinal modes, which takes none above the highest.", "The zone's boundary is listed only where a wave doubles the cell. The softest mode there has 54% of its kinetic energy on La and 37% on W, and moves the atoms mostly perpendicular to c. La moves furthest.", "The displacements are unsettled and may be far off, and the sums at 50 to 200 K are less sure than the rest, since they rest on the longest waves, which the interpolation makes too soft.", "The dispersion's lines are in the reciprocal axes of the conventional cell, and run from Γ up to the wave that doubles the primitive cell. A point with * is interpolated, which is least sure for the lowest branches, and can make a real mode imaginary. At ζ = 0 the longitudinal modes have their shift for that direction. Here the interpolation may well make the lowest modes too soft."]}, "run_times": {"this_property": ["r²SCAN single point, 12 runs (10 atoms): from 16 s to 29 s (both of those: 6×6×6 k-mesh) on 4 vCPUs (AMD EPYC), summing to 5.3 min.", "r²SCAN single point, 50 runs: from 18 s (20 atoms, 108 k-points) to 97 s (80 atoms, 24 k-points) on 16 vCPUs (AMD EPYC), summing to 31 min.", "r²SCAN DFPT permittivity and Born charges with their ground state (10 atoms, 5×5×5 k-mesh, further k-points of its own for the field's response): 19 s on 16 vCPUs (AMD EPYC).", "phonopy, phonon spectrum and thermal properties from given force constants (10 atoms): 5 s on 4 vCPUs (Intel Xeon).", "phonopy, phonon density of states from given force constants (10 atoms): 2 s on 4 vCPUs (AMD EPYC).", "phonopy, phonon dispersion from given force constants (10 atoms): 1 s on 4 vCPUs (AMD EPYC).", "Together these used 8.6 vCPU-hours."]}}